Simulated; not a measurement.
{"formula": "Ba4Cr2WMoO12", "space_group": "R-3m", "property": "infrared spectrum", "method": {"name": "r²SCAN+U (U = 1 eV on Cr, 3 eV on W and 2.7 eV on Mo), from the harmonic vibrations at Γ and the Born charges, with those charges from Berry phases, and with the electronic permittivity in HSE06", "program": "dft", "known_error": "In our tests of r²SCAN on 200 measured infrared and Raman lines of 41 crystals, half of the frequencies were within 1.6% and nine in ten within 7%, soft ones worst, but no intensity was compared with a measurement; none of those tests was on a magnet."}, "notes": ["In our tests HSE06's electronic permittivity was 5% below the measured one in MnO, and 7 to 25% below PBEsol+U's in four oxides.", "By symmetry, the optical modes are 7A1g + 9Eg, seen in Raman spectra alone; 8A2u + 10Eu, seen in infrared spectra alone; and 2A1u + 2A2g, seen in neither.", "Only a few kinds of bond are examined in naming a mode's motion, so it may also stretch others.", "The lines are at their harmonic, transverse frequencies, and a negative one is imaginary. Stability away from Γ wasn't calculated. Intensities are areas, averaged over directions and for a mole of the formula as it's written. A relative one has the largest as 100, and is null where symmetry forbids the line. Brackets give the direction of the field that is absorbed. Only the main shares of the kinetic energy are given.", "The values leave out spin–orbit coupling.", "The remaining notes are on the crystal's structure and ground state.", "The gap in r²SCAN+U may be too narrow, but a U on Mo or W can also open a gap in a crystal that is really a metal.", "r²SCAN+U can choose the wrong magnetic order, or give one to a crystal that really has none."], "caution": "Some of these results are doubtful; see the notes after them.", "values": {"infrared_active_lines": 18, "strongest_line_cm-1": null, "as_calculated_for_the_unstable_structure": {"strongest_line_cm-1": 318, "its_intensity_km_per_mol": 5958, "total_intensity_km_per_mol": 26075, "highest_polar_longitudinal_frequency_cm-1": 727, "lines": [{"frequency_cm-1": -184, "symmetry": "Eg", "relative_intensity": null, "raman_active": true, "kinetic_energy": "O 83%, Ba 17%"}, {"frequency_cm-1": 94, "symmetry": "Eu (⊥ c)", "relative_intensity": 0, "raman_active": false, "kinetic_energy": "Ba 74%"}, {"frequency_cm-1": 110, "symmetry": "A2u (∥ c)", "relative_intensity": 0, "raman_active": false, "kinetic_energy": "Ba 90%"}, {"frequency_cm-1": 123, "symmetry": "A1g", "relative_intensity": null, "raman_active": true, "kinetic_energy": "Ba 97%"}, {"frequency_cm-1": 128, "symmetry": "Eg", "relative_intensity": null, "raman_active": true, "kinetic_energy": "Ba 97%"}, {"frequency_cm-1": 133, "symmetry": "A1g", "relative_intensity": null, "raman_active": true, "kinetic_energy": "Ba 99%"}, {"frequency_cm-1": 147, "symmetry": "A2u (∥ c)", "relative_intensity": 6, "raman_active": false, "kinetic_energy": "Ba 48%, W 31%"}, {"frequency_cm-1": 151, "symmetry": "Eg", "relative_intensity": null, "raman_active": true, "kinetic_energy": "Ba 81%, O 18%"}, {"frequency_cm-1": 153, "symmetry": "Eu (⊥ c)", "relative_intensity": 12, "raman_active": false, "kinetic_energy": "Ba 53%, W 20%"}, {"frequency_cm-1": 173, "symmetry": "Eg", "relative_intensity": null, "raman_active": true, "kinetic_energy": "O 99%"}, {"frequency_cm-1": 174, "symmetry": "A2g", "relative_intensity": null, "raman_active": false, "kinetic_energy": "O 100%"}, {"frequency_cm-1": 177, "symmetry": "Eu (⊥ c)", "relative_intensity": 0, "raman_active": false, "kinetic_energy": "O 28%, Mo 26%, Ba 23%"}, {"frequency_cm-1": 204, "symmetry": "A2u (∥ c)", "relative_intensity": 0, "raman_active": false, "kinetic_energy": "Mo 37%, W 23%, O 16%"}, {"frequency_cm-1": 223, "symmetry": "Eg", "relative_intensity": null, "raman_active": true, "kinetic_energy": "O 55%, Cr 42%"}, {"frequency_cm-1": 251, "symmetry": "A2g", "relative_intensity": null, "raman_active": false, "kinetic_energy": "O 100%"}, {"frequency_cm-1": 262, "symmetry": "A1u", "relative_intensity": null, "raman_active": false, "kinetic_energy": "O 100%"}, {"frequency_cm-1": 269, "symmetry": "A1g", "relative_intensity": null, "raman_active": true, "kinetic_energy": "Cr 78%, O 19%"}, {"frequency_cm-1": 293, "symmetry": "Eu (⊥ c)", "relative_intensity": 25, "raman_active": false, "kinetic_energy": "O 71%, Mo 28%"}, {"frequency_cm-1": 308, "symmetry": "Eu (⊥ c)", "relative_intensity": 17, "raman_active": false, "kinetic_energy": "O 89%"}, {"frequency_cm-1": 318, "symmetry": "Eu (⊥ c)", "relative_intensity": 100, "raman_active": false, "kinetic_energy": "Cr 59%, O 37%", "motion": "stretches Cr–O"}, {"frequency_cm-1": 319, "symmetry": "A1u", "relative_intensity": null, "raman_active": false, "kinetic_energy": "O 100%"}, {"frequency_cm-1": 321, "symmetry": "Eu (⊥ c)", "relative_intensity": 39, "raman_active": false, "kinetic_energy": "O 54%, W 17%, Mo 16%"}, {"frequency_cm-1": 322, "symmetry": "A2u (∥ c)", "relative_intensity": 21, "raman_active": false, "kinetic_energy": "Mo 39%, O 25%, Cr 22%"}, {"frequency_cm-1": 323, "symmetry": "Eg", "relative_intensity": null, "raman_active": true, "kinetic_energy": "Cr 54%, O 46%"}, {"frequency_cm-1": 329, "symmetry": "A2u (∥ c)", "relative_intensity": 71, "raman_active": false, "kinetic_energy": "Cr 51%, O 46%", "motion": "stretches Cr–O"}, {"frequency_cm-1": 369, "symmetry": "Eu (⊥ c)", "relative_intensity": 2, "raman_active": false, "kinetic_energy": "O 93%"}, {"frequency_cm-1": 419, "symmetry": "A1g", "relative_intensity": null, "raman_active": true, "kinetic_energy": "O 95%"}, {"frequency_cm-1": 420, "symmetry": "Eg", "relative_intensity": null, "raman_active": true, "kinetic_energy": "O 100%"}, {"frequency_cm-1": 441, "symmetry": "Eg", "relative_intensity": null, "raman_active": true, "kinetic_energy": "O 99%"}, {"frequency_cm-1": 449, "symmetry": "A2u (∥ c)", "relative_intensity": 0, "raman_active": false, "kinetic_energy": "O 90%"}, {"frequency_cm-1": 468, "symmetry": "A1g", "relative_intensity": null, "raman_active": true, "kinetic_energy": "O 89%"}, {"frequency_cm-1": 502, "symmetry": "Eu (⊥ c)", "relative_intensity": 86, "raman_active": false, "kinetic_energy": "O 97%", "motion": "stretches Cr–O"}, {"frequency_cm-1": 523, "symmetry": "A2u (∥ c)", "relative_intensity": 44, "raman_active": false, "kinetic_energy": "O 98%", "motion": "stretches Cr–O and W–O"}, {"frequency_cm-1": 550, "symmetry": "Eu (⊥ c)", "relative_intensity": 14, "raman_active": false, "kinetic_energy": "O 95%", "motion": "stretches W–O and Cr–O"}, {"frequency_cm-1": 583, "symmetry": "Eg", "relative_intensity": null, "raman_active": true, "kinetic_energy": "O 100%", "motion": "stretches W–O and Cr–O"}, {"frequency_cm-1": 726, "symmetry": "A2u (∥ c)", "relative_intensity": 0, "raman_active": false, "kinetic_energy": "O 93%", "motion": "stretches Cr–O and W–O"}, {"frequency_cm-1": 731, "symmetry": "A1g", "relative_intensity": null, "raman_active": true, "kinetic_energy": "O 96%", "motion": "stretches Cr–O"}, {"frequency_cm-1": 799, "symmetry": "A1g", "relative_intensity": null, "raman_active": true, "kinetic_energy": "O 100%", "motion": "stretches W–O and Cr–O"}]}}, "structure": {"cell": {"a": 5.67, "c": 28.014}, "sites": [["Ba", "6c", 0, 0, 0.1271], ["Ba", "6c", 0, 0, 0.3769], ["Cr", "6c", 0, 0, 0.249], ["W", "3a", 0, 0, 0], ["Mo", "3b", 0, 0, 0.5], ["O", "18h", 0.1612, 0.8388, 0.9604], ["O", "18h", 0.1658, 0.8342, 0.2103]], "relaxed_in": "r²SCAN+U (U = 1 eV on Cr, 3 eV on W and 2.7 eV on Mo)", "starting_structure": "a calculated one from the Materials Project"}, "ground_state": {"method": "r²SCAN+U", "program": "dft", "energy_above_hull_meV_per_atom": 23, "magnetic_order": "antiferromagnetic"}, "notes_on_the_results": {"notes": ["The second strongest line, at 502 cm⁻¹, is 86% as strong as the strongest, so a small error could make them change places. No line or strength counts as a value, since the structure is unstable.", "The Born charges, as means over directions and each element's atoms, are 2.83 for Ba, 4.23 for Cr, 8.18 for W, 5.51 for Mo and −2.79 for O. A line's dipole needn't follow from the mean Born charges, since their principal values run from −4.90 to −1.73 for O.", "An imaginary frequency means that in r²SCAN+U the crystal would distort along that vibration. Moving the atoms along the vibration at 184i cm⁻¹ would lower the space group to C2/m, or further, depending on how its components are combined."]}, "run_times": {"this_property": ["r²SCAN+U finite-difference Γ-point phonons with their ground state (40 atoms, 64 k-points, spin-polarised): 44 min on 16 vCPUs (Intel Xeon).", "r²SCAN+U single point with Berry-phase polarisation, 13 runs (40 atoms, 7×7×7 k-mesh, spin-polarised): 65 s to 9.2 min each on 16 vCPUs, summing to 58 min.", "r²SCAN+U single point with Berry-phase polarisation, 4 runs (40 atoms, 7×7×7 k-mesh, spin-polarised): 4.7 to 5.2 min each on 32 vCPUs (Intel Xeon), summing to 20 min.", "HSE06 single point (40 atoms, 16 k-points, spin-polarised): 3.8 min on 16 vCPUs (AMD EPYC).", "HSE06 DFPT permittivity and Born charges with their ground state (40 atoms, 16 k-points, spin-polarised): 49 min on 32 vCPUs (Intel Xeon).", "Together these used 65 vCPU-hours."]}}